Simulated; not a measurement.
{"material": "NiZn on CdZnTe₂(001)", "family": "metallic compounds on III–V and II–VI semiconductors", "design": {"semiconductor": "CdZnTe2", "face": "(001)", "contact": "NiZn"}, "name": "NiZn on CdZnTe₂(001)", "semiconductor": "CdZnTe2", "semiconductor_face": "(001)", "contact": "NiZn", "contact_structure": "relaxed from COD 1538139", "contact_space_group": "P4/mmm", "spin": "none, so any magnetic order is left out", "terminating_element": null, "segregated_element": null, "method": "Periodic cells of alternating semiconductor and contact, each with two interfaces and its own orientation of the contact, which takes the strain. The learned potential PET-MAD chose each cell's endings and arrangement. Our DFT code then relaxed all but the semiconductor's middle in r²SCAN (PAW, 480 eV). A barrier joins r²SCAN's Fermi level to the bulk's HSE06 band edges through the electrostatic potential in that middle, with spin–orbit coupling in the valence edge. It and the interface energy are means of the cell's two interfaces. The interface energy is against the bulk semiconductor and the strained contact, whose strain energy is the learned potential's, at the chemical potentials given, which are in the middle of any range that is left free, and against the pure element for any added atoms. That with no reservoir has each cell at the potentials that favour it least, of those that the two crystals allow with the difference between the two mixed elements held as given. A relaxation has settled once its forces are under 0.12 eV/Å and the next step promises under 0.03 eV, or once they are under 0.35 eV/Å and two steps have gained under 0.03 eV.", "check_against_measurements": {"summary": "This method failed its comparison with measurements on such contacts. Against 47 published barriers of cleanly laid contacts on III–V crystals, nearly all pure metals and two on an antimony-covered face, it was 0.30 eV off (root mean square), and 0.19 eV too low on average. The difference between two contacts on one crystal was 0.22 eV off, which is worse than the 0.17 eV of predicting none, though the difference between two semiconductors under one metal did beat that. These compounds, the ordered alloys and interface energies are unchecked. So these values are this method's, and aren't known to be a real contact's.", "properties": {}}, "notes": ["every interface is clean and at 0 K; the search lets the outer 3 to 4 Å of each crystal mix, which for a reactive metal can take up most or all of the contact, as that may be only 11 Å thick", "the search is short and can miss the lowest arrangement, and the barriers have no image lowering or band bending", "the k-mesh is shifted to leave out the zone's centre, so states at a band's very edge aren't sampled; a negative barrier means that the Fermi level lies in the band, and its size is rough", "VASP supplied the band edges' small steps from the k-mesh to the true extrema, and the spin–orbit shift", "the two mixed elements' chemical potentials differ as the energies of formation of CdTe and ZnTe do, or as nearly as the contact allows", "CdZnTe₂ is an ordered crystal, which stands for the alloy with equal parts", "a parent compound's calculated gap is 0.2 to 0.4 eV too narrow, so this crystal's is probably narrower than the real alloy's", "the comparison with measurements above has no II–VI crystal; in a separate one, electron barriers on ZnS, ZnTe and CdTe were nearly 0.4 eV too low"], "caution": "Some of these results are doubtful; see the notes after them.", "electron_barrier_eV": 0.64, "hole_barrier_eV": 0.83, "hse06_band_gap_eV": 1.48, "interface_energy_J_per_m2": 0.93, "interface_energy_with_no_reservoir_J_per_m2": 1.1, "values_are": "means over the cells", "cells_without_a_result": 0, "barrier_standard_error_eV": 0.07, "barrier_standard_error_is": "from the 0.14 eV by which such a contact's cells usually scatter", "chemical_potentials_against_the_elements_eV": {"Cd": -0.25, "Zn": -0.25, "Te": -0.86, "Ni": -0.25}, "cells": [{"contact_face": "(001)", "contact_strains_percent": [3.0, 3.0], "area_angstrom2": 99.8, "formula": "Cd20Ni52Te45Zn85", "electron_barrier_eV": 0.63, "hole_barrier_eV": 0.84, "interface_energy_J_per_m2": 0.89, "k_mesh": [4, 4, 1], "largest_force_eV_per_angstrom": 0.019, "relaxation_settled": true, "thickest_mixed_layer_angstrom": 0.0, "contact_atoms": 117, "contact_atoms_over_3.6_angstrom_from_the_semiconductors": 92, "structure_from_the_learned_potential": {"lattice_angstrom": [[4.468, 8.936, 0.0], [-8.936, 4.468, 0.0], [0.25, -3.828, 42.339]], "species": ["Zn", "Zn", "Zn", "Zn", "Zn", "Zn", "Zn", "Zn", "Zn", "Zn", "Zn", "Zn", "Zn", "Ni", "Ni", "Ni", "Ni", "Ni", "Ni", "Ni", "Ni", "Ni", "Ni", "Ni", "Ni", "Ni", "Zn", "Zn", "Zn", "Zn", "Zn", "Zn", "Zn", "Zn", "Zn", "Zn", "Zn", "Zn", "Zn", "Te", "Te", "Te", "Te", "Te", "Cd", "Cd", "Cd", "Cd", "Cd", "Te", "Te", "Te", "Te", "Te", "Zn", "Zn", "Zn", "Zn", "Zn", "Te", "Te", "Te", "Te", "Te", "Cd", "Cd", "Cd", "Cd", "Cd", "Te", "Te", "Te", "Te", "Te", "Zn", "Zn", "Zn", "Zn", "Zn", "Te", "Te", "Te", "Te", "Te", "Cd", "Cd", "Cd", "Cd", "Cd", "Te", "Te", "Te", "Te", "Te", "Zn", "Zn", "Zn", "Zn", "Zn", "Te", "Te", "Te", "Te", "Te", "Cd", "Cd", "Cd", "Cd", "Cd", "Te", "Te", "Te", "Te", "Te", "Zn", "Zn", "Zn", "Zn", "Zn", "Te", "Te", "Te", "Te", "Te", "Zn", "Zn", "Zn", "Zn", "Zn", "Zn", "Zn", "Zn", "Zn", "Zn", "Zn", "Zn", "Zn", "Ni", "Ni", "Ni", "Ni", "Ni", "Ni", "Ni", "Ni", "Ni", "Ni", "Ni", "Ni", "Ni", "Zn", "Zn", "Zn", "Zn", "Zn", "Zn", "Zn", "Zn", "Zn", "Zn", "Zn", "Zn", "Zn", "Ni", "Ni", "Ni", "Ni", "Ni", "Ni", "Ni", "Ni", "Ni", "Ni", "Ni", "Ni", "Ni", "Zn", "Zn", "Zn", "Zn", "Zn", "Zn", "Zn", "Zn", "Zn", "Zn", "Zn", "Zn", "Zn", "Ni", "Ni", "Ni", "Ni", "Ni", "Ni", "Ni", "Ni", "Ni", "Ni", "Ni", "Ni", "Ni"], "cartesian_positions_angstrom": [[0.638, 8.104, -18.165], [-5.202, 10.213, -18.164], [0.978, 5.402, -18.165], [0.281, 10.893, -18.158], [-4.856, 7.407, -18.154], [-4.53, 4.693, -18.159], [3.397, 8.452, -18.15], [-1.442, 2.295, -18.142], [-7.594, 7.066, -18.144], [-1.784, 5.058, -18.132], [-2.451, 10.555, -18.127], [-2.124, 7.746, -18.126], [-7.26, 4.334, -18.129], [-6.4, 8.655, -16.709], [-0.207, 3.854, -16.677], [-3.676, 8.984, -16.673], [1.837, 9.64, -16.676], [-0.896, 9.301, -16.666], [-3.023, 3.536, -16.619], [2.181, 6.927, -16.613], [0.117, 1.054, -16.622], [-5.712, 3.182, -16.568], [-6.022, 5.848, -16.576], [-0.541, 6.596, -16.56], [-4.016, 11.721, -16.557], [-3.352, 6.192, -16.546], [0.3, 10.85, -15.25], [-1.43, 2.302, -15.258], [-7.624, 7.103, -15.218], [-4.876, 7.468, -15.17], [-2.119, 7.767, -15.127], [-5.203, 10.171, -15.124], [-2.44, 10.503, -15.131], [-1.687, 5.032, -15.116], [0.965, 5.376, -15.117], [-7.351, 4.341, -15.082], [3.404, 8.473, -15.076], [0.618, 8.141, -15.066], [-4.512, 4.668, -14.87], [-6.63, 8.972, -12.914], [2.059, 8.825, -12.796], [-2.407, 8.963, -12.748], [-2.462, 4.488, -12.702], [-6.448, 4.519, -12.674], [-2.243, 2.181, -11.09], [-2.233, 6.72, -11.009], [-6.695, 6.77, -11.022], [2.253, 6.645, -11.011], [-2.177, 11.2, -11.009], [-0.018, 2.239, -9.34], [-4.445, 11.173, -9.31], [0.006, 6.692, -9.302], [-4.431, 2.22, -9.283], [-4.474, 6.731, -9.28], [-4.467, 4.475, -7.837], [-4.465, 8.952, -7.823], [0.002, 0.005, -7.844], [-0.006, 4.462, -7.837], [0.004, 8.925, -7.827], [-6.702, 4.468, -6.376], [2.234, 4.468, -6.376], [2.234, 8.936, -6.376], [-2.234, 4.468, -6.376], [-2.234, 8.936, -6.376], [-2.234, 11.169, -4.653], [-6.702, 6.702, -4.653], [2.234, 6.702, -4.653], [-2.234, 2.234, -4.653], [-2.234, 6.702, -4.653], [0.0, 11.169, -2.929], [-4.468, 6.702, -2.929], [-4.468, 11.169, -2.929], [0.0, 2.234, -2.929], [0.0, 6.702, -2.929], [-4.468, 4.468, -1.464], [-4.468, 8.936, -1.464], [0.0, 0.0, -1.464], [0.0, 4.468, -1.464], [0.0, 8.936, -1.464], [-6.702, 4.468, 0.0], [2.234, 4.468, 0.0], [2.234, 8.936, 0.0], [-2.234, 4.468, 0.0], [-2.234, 8.936, 0.0], [-2.234, 11.169, 1.724], [-6.702, 6.702, 1.724], [2.234, 6.702, 1.724], [-2.234, 2.234, 1.724], [-2.234, 6.702, 1.724], [0.0, 11.169, 3.447], [-4.468, 6.702, 3.447], [-4.468, 11.169, 3.447], [0.0, 2.234, 3.447], [0.0, 6.702, 3.447], [-4.468, 4.468, 4.912], [-4.468, 8.936, 4.912], [0.0, 0.0, 4.912], [0.0, 4.468, 4.912], [0.0, 8.936, 4.912], [-6.702, 4.468, 6.376], [2.234, 4.468, 6.376], [2.234, 8.936, 6.376], [-2.234, 4.468, 6.376], [-2.234, 8.936, 6.376], [-2.195, 11.166, 8.101], [-6.733, 6.702, 8.081], [2.285, 6.702, 8.079], [-2.252, 2.238, 8.101], [-2.222, 6.702, 8.103], [-4.495, 6.665, 9.788], [0.046, 6.726, 9.789], [-4.437, 11.146, 9.821], [-0.016, 2.247, 9.822], [0.008, 11.163, 9.892], [4.476, 8.929, 11.245], [-4.449, 8.885, 11.253], [0.004, 4.505, 11.259], [-4.496, 4.48, 11.328], [0.05, 8.907, 11.328], [-2.223, 4.682, 12.7], [-2.224, 8.707, 12.699], [-6.69, 8.928, 12.747], [-6.781, 4.559, 12.825], [2.332, 8.827, 12.833], [-2.214, 6.707, 14.872], [-7.681, 6.026, 15.083], [3.26, 7.39, 15.096], [-2.888, 12.189, 15.103], [-1.539, 1.223, 15.104], [-2.56, 9.538, 15.124], [-1.861, 3.877, 15.13], [0.898, 4.318, 15.164], [-5.325, 9.097, 15.167], [0.563, 7.067, 15.238], [-4.983, 6.349, 15.247], [0.187, 9.811, 15.289], [-4.607, 3.605, 15.291], [-0.295, 2.72, 16.571], [-4.122, 10.687, 16.573], [-0.704, 5.532, 16.584], [-3.714, 7.883, 16.583], [-8.91, 4.475, 16.617], [-1.06, 8.202, 16.624], [-3.356, 5.21, 16.626], [-1.392, 11.014, 16.681], [-6.524, 7.538, 16.697], [-3.028, 2.395, 16.686], [2.098, 5.873, 16.7], [-6.194, 4.823, 16.715], [1.768, 8.589, 16.72], [-5.274, 9.102, 18.147], [0.854, 4.306, 18.148], [-1.837, 3.965, 18.153], [-2.58, 9.445, 18.155], [-4.596, 3.631, 18.163], [0.173, 9.781, 18.167], [-4.936, 6.368, 18.184], [0.512, 7.042, 18.183], [-2.93, 12.203, 18.183], [-1.487, 1.209, 18.186], [3.318, 7.398, 18.189], [-2.21, 6.706, 18.19], [-7.736, 6.014, 18.195], [-1.354, 11.004, 19.658], [-6.16, 4.812, 19.678], [1.741, 8.589, 19.674], [-3.066, 2.408, 19.656], [-3.403, 5.151, 19.685], [-3.755, 7.908, 19.694], [-4.103, 10.648, 19.686], [-8.91, 4.467, 19.714], [-0.317, 2.765, 19.692], [-0.663, 5.498, 19.693], [-1.014, 8.252, 19.689], [-6.505, 7.574, 19.67], [2.086, 5.836, 19.663], [-2.554, 9.462, 21.18], [-2.894, 12.199, 21.188], [0.544, 7.043, 21.184], [0.197, 9.801, 21.168], [-4.613, 3.609, 21.175], [-4.954, 6.354, 21.181], [-5.303, 9.115, 21.183], [3.285, 7.385, 21.188], [-1.525, 1.205, 21.179], [-1.871, 3.952, 21.185], [-2.209, 6.698, 21.188], [-7.702, 6.018, 21.185], [0.885, 4.306, 21.187], [-1.349, 10.992, 22.672], [-6.154, 4.806, 22.687], [1.743, 8.601, 22.679], [-3.072, 2.401, 22.671], [-3.405, 5.151, 22.698], [-3.742, 7.909, 22.679], [-4.1, 10.655, 22.7], [-8.911, 4.468, 22.698], [-0.328, 2.75, 22.678], [-0.673, 5.497, 22.7], [-1.007, 8.253, 22.67], [-6.497, 7.566, 22.663], [2.088, 5.845, 22.692]]}, "structure_relaxed_in_r2scan": {"lattice_angstrom": [[4.468, 8.936, 0.0], [-8.936, 4.468, 0.0], [0.255, -3.818, 42.355]], "species": ["Zn", "Zn", "Zn", "Zn", "Zn", "Zn", "Zn", "Zn", "Zn", "Zn", "Zn", "Zn", "Zn", "Ni", "Ni", "Ni", "Ni", "Ni", "Ni", "Ni", "Ni", "Ni", "Ni", "Ni", "Ni", "Ni", "Zn", "Zn", "Zn", "Zn", "Zn", "Zn", "Zn", "Zn", "Zn", "Zn", "Zn", "Zn", "Zn", "Te", "Te", "Te", "Te", "Te", "Cd", "Cd", "Cd", "Cd", "Cd", "Te", "Te", "Te", "Te", "Te", "Zn", "Zn", "Zn", "Zn", "Zn", "Te", "Te", "Te", "Te", "Te", "Cd", "Cd", "Cd", "Cd", "Cd", "Te", "Te", "Te", "Te", "Te", "Zn", "Zn", "Zn", "Zn", "Zn", "Te", "Te", "Te", "Te", "Te", "Cd", "Cd", "Cd", "Cd", "Cd", "Te", "Te", "Te", "Te", "Te", "Zn", "Zn", "Zn", "Zn", "Zn", "Te", "Te", "Te", "Te", "Te", "Cd", "Cd", "Cd", "Cd", "Cd", "Te", "Te", "Te", "Te", "Te", "Zn", "Zn", "Zn", "Zn", "Zn", "Te", "Te", "Te", "Te", "Te", "Zn", "Zn", "Zn", "Zn", "Zn", "Zn", "Zn", "Zn", "Zn", "Zn", "Zn", "Zn", "Zn", "Ni", "Ni", "Ni", "Ni", "Ni", "Ni", "Ni", "Ni", "Ni", "Ni", "Ni", "Ni", "Ni", "Zn", "Zn", "Zn", "Zn", "Zn", "Zn", "Zn", "Zn", "Zn", "Zn", "Zn", "Zn", "Zn", "Ni", "Ni", "Ni", "Ni", "Ni", "Ni", "Ni", "Ni", "Ni", "Ni", "Ni", "Ni", "Ni", "Zn", "Zn", "Zn", "Zn", "Zn", "Zn", "Zn", "Zn", "Zn", "Zn", "Zn", "Zn", "Zn", "Ni", "Ni", "Ni", "Ni", "Ni", "Ni", "Ni", "Ni", "Ni", "Ni", "Ni", "Ni", "Ni"], "cartesian_positions_angstrom": [[0.634, 8.094, -18.167], [-5.206, 10.207, -18.176], [0.974, 5.397, -18.175], [0.275, 10.884, -18.172], [-4.861, 7.4, -18.17], [-4.533, 4.684, -18.154], [3.39, 8.441, -18.149], [-1.437, 2.286, -18.157], [-7.606, 7.059, -18.157], [-1.79, 5.051, -18.131], [-2.46, 10.544, -18.127], [-2.126, 7.741, -18.124], [-7.266, 4.324, -18.12], [-6.408, 8.646, -16.717], [-0.21, 3.852, -16.675], [-3.692, 8.972, -16.671], [1.831, 9.645, -16.679], [-0.892, 9.302, -16.661], [-3.018, 3.514, -16.622], [2.178, 6.916, -16.608], [0.11, 1.043, -16.612], [-5.718, 3.167, -16.563], [-6.038, 5.85, -16.578], [-0.546, 6.584, -16.554], [-4.022, 11.718, -16.544], [-3.356, 6.19, -16.541], [0.298, 10.848, -15.223], [-1.429, 2.294, -15.25], [-7.626, 7.102, -15.219], [-4.891, 7.455, -15.166], [-2.127, 7.771, -15.129], [-5.209, 10.158, -15.124], [-2.448, 10.487, -15.135], [-1.706, 5.022, -15.115], [0.973, 5.364, -15.114], [-7.342, 4.339, -15.07], [3.386, 8.465, -15.07], [0.62, 8.133, -15.076], [-4.516, 4.668, -14.891], [-6.616, 8.957, -12.917], [2.034, 8.826, -12.792], [-2.431, 8.962, -12.734], [-2.428, 4.476, -12.688], [-6.441, 4.508, -12.659], [-2.244, 2.17, -11.085], [-2.234, 6.715, -11.007], [-6.693, 6.765, -11.022], [2.248, 6.639, -11.02], [-2.176, 11.189, -11.004], [-0.014, 2.234, -9.341], [-4.451, 11.171, -9.312], [0.007, 6.686, -9.3], [-4.428, 2.212, -9.277], [-4.475, 6.732, -9.276], [-4.468, 4.473, -7.842], [-4.466, 8.954, -7.828], [0.0, 0.002, -7.85], [-0.007, 4.457, -7.843], [0.003, 8.917, -7.831], [-6.702, 4.468, -6.376], [2.234, 4.468, -6.376], [2.234, 8.936, -6.376], [-2.234, 4.468, -6.376], [-2.234, 8.936, -6.376], [-2.234, 11.169, -4.653], [-6.702, 6.702, -4.653], [2.234, 6.702, -4.653], [-2.234, 2.234, -4.653], [-2.234, 6.702, -4.653], [0.0, 11.169, -2.929], [-4.468, 6.702, -2.929], [-4.468, 11.169, -2.929], [0.0, 2.234, -2.929], [0.0, 6.702, -2.929], [-4.468, 4.468, -1.464], [-4.468, 8.936, -1.464], [0.0, 0.0, -1.464], [0.0, 4.468, -1.464], [0.0, 8.936, -1.464], [-6.702, 4.468, 0.0], [2.234, 4.468, 0.0], [2.234, 8.936, 0.0], [-2.234, 4.468, 0.0], [-2.234, 8.936, 0.0], [-2.234, 11.169, 1.724], [-6.702, 6.702, 1.724], [2.234, 6.702, 1.724], [-2.234, 2.234, 1.724], [-2.234, 6.702, 1.724], [0.0, 11.169, 3.447], [-4.468, 6.702, 3.447], [-4.468, 11.169, 3.447], [0.0, 2.234, 3.447], [0.0, 6.702, 3.447], [-4.468, 4.468, 4.912], [-4.468, 8.936, 4.912], [0.0, 0.0, 4.912], [0.0, 4.468, 4.912], [0.0, 8.936, 4.912], [-6.702, 4.468, 6.376], [2.234, 4.468, 6.376], [2.234, 8.936, 6.376], [-2.234, 4.468, 6.376], [-2.234, 8.936, 6.376], [-2.194, 11.166, 8.11], [-6.739, 6.702, 8.087], [2.287, 6.702, 8.086], [-2.257, 2.237, 8.11], [-2.226, 6.702, 8.108], [-4.501, 6.662, 9.786], [0.049, 6.734, 9.786], [-4.435, 11.149, 9.825], [-0.018, 2.247, 9.825], [0.009, 11.167, 9.899], [4.477, 8.932, 11.254], [-4.452, 8.885, 11.251], [0.007, 4.51, 11.251], [-4.494, 4.486, 11.337], [0.048, 8.911, 11.335], [-2.216, 4.679, 12.69], [-2.227, 8.719, 12.687], [-6.691, 8.93, 12.74], [-6.774, 4.591, 12.829], [2.329, 8.812, 12.835], [-2.21, 6.705, 14.896], [-7.675, 6.02, 15.1], [3.261, 7.389, 15.101], [-2.886, 12.202, 15.096], [-1.532, 1.209, 15.098], [-2.552, 9.524, 15.115], [-1.864, 3.887, 15.121], [0.91, 4.316, 15.163], [-5.328, 9.096, 15.165], [0.558, 7.067, 15.233], [-4.976, 6.347, 15.24], [0.193, 9.809, 15.283], [-4.608, 3.604, 15.287], [-0.298, 2.722, 16.562], [-4.115, 10.689, 16.56], [-0.699, 5.523, 16.577], [-3.717, 7.889, 16.579], [-8.91, 4.472, 16.612], [-1.047, 8.215, 16.623], [-3.369, 5.197, 16.63], [-1.392, 11.015, 16.671], [-6.517, 7.533, 16.699], [-3.026, 2.394, 16.675], [2.096, 5.878, 16.694], [-6.18, 4.821, 16.722], [1.765, 8.59, 16.721], [-5.274, 9.109, 18.146], [0.857, 4.304, 18.149], [-1.836, 3.964, 18.148], [-2.579, 9.446, 18.146], [-4.596, 3.62, 18.18], [0.178, 9.789, 18.176], [-4.935, 6.369, 18.198], [0.517, 7.041, 18.196], [-2.927, 12.204, 18.184], [-1.486, 1.207, 18.183], [3.319, 7.396, 18.194], [-2.207, 6.707, 18.178], [-7.737, 6.013, 18.197], [-1.359, 10.999, 19.654], [-6.16, 4.815, 19.684], [1.744, 8.594, 19.677], [-3.058, 2.408, 19.65], [-3.398, 5.151, 19.679], [-3.75, 7.912, 19.679], [-4.096, 10.647, 19.675], [-8.91, 4.467, 19.712], [-0.32, 2.769, 19.678], [-0.667, 5.499, 19.686], [-1.016, 8.259, 19.677], [-6.504, 7.579, 19.667], [2.09, 5.834, 19.668], [-2.555, 9.46, 21.187], [-2.897, 12.193, 21.196], [0.538, 7.047, 21.19], [0.197, 9.802, 21.176], [-4.609, 3.604, 21.18], [-4.946, 6.362, 21.186], [-5.293, 9.115, 21.188], [3.291, 7.382, 21.195], [-1.523, 1.212, 21.186], [-1.868, 3.952, 21.192], [-2.206, 6.704, 21.192], [-7.707, 6.025, 21.188], [0.878, 4.306, 21.193], [-1.351, 10.99, 22.693], [-6.156, 4.81, 22.69], [1.747, 8.604, 22.694], [-3.069, 2.404, 22.693], [-3.399, 5.155, 22.711], [-3.738, 7.915, 22.703], [-4.098, 10.647, 22.723], [-8.912, 4.477, 22.712], [-0.33, 2.753, 22.702], [-0.676, 5.499, 22.719], [-1.012, 8.257, 22.695], [-6.496, 7.572, 22.673], [2.087, 5.845, 22.704]]}}, {"contact_face": "(001)", "contact_strains_percent": [3.0, 3.0], "area_angstrom2": 99.8, "formula": "Cd20Ni52Te45Zn85", "electron_barrier_eV": 0.61, "hole_barrier_eV": 0.87, "interface_energy_J_per_m2": 0.91, "k_mesh": [4, 4, 1], "largest_force_eV_per_angstrom": 0.025, "relaxation_settled": true, "thickest_mixed_layer_angstrom": 0.0, "contact_atoms": 117, "contact_atoms_over_3.6_angstrom_from_the_semiconductors": 94, "structure_from_the_learned_potential": {"lattice_angstrom": [[4.468, 8.936, 0.0], [-8.936, 4.468, 0.0], [2.67, -5.124, 42.295]], "species": ["Zn", "Zn", "Zn", "Zn", "Zn", "Zn", "Zn", "Zn", "Zn", "Zn", "Zn", "Zn", "Zn", "Ni", "Ni", "Ni", "Ni", "Ni", "Ni", "Ni", "Ni", "Ni", "Ni", "Ni", "Ni", "Ni", "Zn", "Zn", "Zn", "Zn", "Zn", "Zn", "Zn", "Zn", "Zn", "Zn", "Zn", "Zn", "Zn", "Te", "Te", "Te", "Te", "Te", "Cd", "Cd", "Cd", "Cd", "Cd", "Te", "Te", "Te", "Te", "Te", "Zn", "Zn", "Zn", "Zn", "Zn", "Te", "Te", "Te", "Te", "Te", "Cd", "Cd", "Cd", "Cd", "Cd", "Te", "Te", "Te", "Te", "Te", "Zn", "Zn", "Zn", "Zn", "Zn", "Te", "Te", "Te", "Te", "Te", "Cd", "Cd", "Cd", "Cd", "Cd", "Te", "Te", "Te", "Te", "Te", "Zn", "Zn", "Zn", "Zn", "Zn", "Te", "Te", "Te", "Te", "Te", "Cd", "Cd", "Cd", "Cd", "Cd", "Te", "Te", "Te", "Te", "Te", "Zn", "Zn", "Zn", "Zn", "Zn", "Te", "Te", "Te", "Te", "Te", "Zn", "Zn", "Zn", "Zn", "Zn", "Zn", "Zn", "Zn", "Zn", "Zn", "Zn", "Zn", "Zn", "Ni", "Ni", "Ni", "Ni", "Ni", "Ni", "Ni", "Ni", "Ni", "Ni", "Ni", "Ni", "Ni", "Zn", "Zn", "Zn", "Zn", "Zn", "Zn", "Zn", "Zn", "Zn", "Zn", "Zn", "Zn", "Zn", "Ni", "Ni", "Ni", "Ni", "Ni", "Ni", "Ni", "Ni", "Ni", "Ni", "Ni", "Ni", "Ni", "Zn", "Zn", "Zn", "Zn", "Zn", "Zn", "Zn", "Zn", "Zn", "Zn", "Zn", "Zn", "Zn", "Ni", "Ni", "Ni", "Ni", "Ni", "Ni", "Ni", "Ni", "Ni", "Ni", "Ni", "Ni", "Ni"], "cartesian_positions_angstrom": [[0.495, 3.129, -18.143], [-4.657, 6.558, -18.136], [-3.599, 10.34, -18.13], [-1.224, 11.709, -18.132], [-0.866, 5.527, -18.13], [-6.035, 8.979, -18.123], [0.152, 9.305, -18.121], [1.547, 6.894, -18.117], [-2.226, 7.945, -18.117], [-1.916, 1.755, -18.112], [-7.075, 5.168, -18.115], [-3.269, 4.123, -18.112], [3.938, 8.292, -18.099], [-5.171, 4.649, -16.641], [2.021, 8.796, -16.642], [-4.132, 8.465, -16.636], [-2.746, 6.017, -16.628], [-6.572, 7.078, -16.621], [1.004, 5.0, -16.612], [-1.358, 3.64, -16.598], [-1.697, 9.85, -16.593], [-3.116, 12.205, -16.573], [-5.467, 10.854, -16.565], [-0.011, 1.266, -16.564], [-0.345, 7.412, -16.561], [-3.828, 2.239, -16.532], [-4.661, 6.55, -15.256], [1.554, 6.876, -15.16], [-2.272, 7.872, -15.156], [-1.907, 1.772, -15.137], [-5.947, 8.959, -15.102], [-7.1, 5.217, -15.097], [3.944, 8.291, -15.078], [-3.329, 4.151, -15.076], [-0.865, 5.52, -15.053], [-1.228, 11.755, -15.058], [-3.594, 10.308, -15.062], [0.529, 3.158, -15.048], [0.14, 9.282, -14.975], [2.241, 8.903, -12.882], [-2.169, 9.096, -12.792], [-2.118, 4.597, -12.75], [-6.316, 4.424, -12.718], [1.951, 4.313, -12.721], [-2.161, 2.268, -11.101], [2.152, 6.626, -11.082], [-2.309, 6.848, -11.058], [-6.618, 6.626, -10.973], [-2.283, 11.253, -10.924], [-4.416, 2.229, -9.338], [-0.047, 6.72, -9.322], [-4.551, 11.165, -9.314], [0.019, 2.212, -9.311], [-4.438, 6.71, -9.238], [-4.455, 4.437, -7.83], [-4.47, 8.948, -7.813], [-0.01, -0.002, -7.83], [-0.002, 4.47, -7.853], [0.009, 8.942, -7.844], [-6.702, 4.468, -6.376], [2.234, 4.468, -6.376], [2.234, 8.936, -6.376], [-2.234, 4.468, -6.376], [-2.234, 8.936, -6.376], [-2.234, 11.169, -4.653], [-6.702, 6.702, -4.653], [2.234, 6.702, -4.653], [-2.234, 2.234, -4.653], [-2.234, 6.702, -4.653], [0.0, 11.169, -2.929], [-4.468, 6.702, -2.929], [-4.468, 11.169, -2.929], [0.0, 2.234, -2.929], [0.0, 6.702, -2.929], [-4.468, 4.468, -1.464], [-4.468, 8.936, -1.464], [0.0, 0.0, -1.464], [0.0, 4.468, -1.464], [0.0, 8.936, -1.464], [-6.702, 4.468, 0.0], [2.234, 4.468, 0.0], [2.234, 8.936, 0.0], [-2.234, 4.468, 0.0], [-2.234, 8.936, 0.0], [-2.234, 11.169, 1.724], [-6.702, 6.702, 1.724], [2.234, 6.702, 1.724], [-2.234, 2.234, 1.724], [-2.234, 6.702, 1.724], [0.0, 11.169, 3.447], [-4.468, 6.702, 3.447], [-4.468, 11.169, 3.447], [0.0, 2.234, 3.447], [0.0, 6.702, 3.447], [-4.468, 4.468, 4.912], [-4.468, 8.936, 4.912], [0.0, 0.0, 4.912], [0.0, 4.468, 4.912], [0.0, 8.936, 4.912], [-6.702, 4.468, 6.376], [2.234, 4.468, 6.376], [2.234, 8.936, 6.376], [-2.234, 4.468, 6.376], [-2.234, 8.936, 6.376], [-2.176, 11.168, 8.097], [-6.701, 6.701, 8.074], [2.193, 6.706, 8.095], [-2.217, 2.226, 8.094], [-2.224, 6.711, 8.093], [-4.462, 11.164, 9.758], [-4.479, 6.747, 9.798], [0.023, 2.173, 9.82], [-4.425, 2.234, 9.862], [-0.023, 6.705, 9.867], [-0.012, 4.383, 11.256], [-4.426, 4.553, 11.252], [-4.524, 8.972, 11.26], [-4.401, 13.332, 11.279], [-0.006, 8.943, 11.353], [2.179, 4.731, 12.708], [-6.611, 4.193, 12.71], [-2.219, 4.488, 12.747], [-2.328, 8.979, 12.812], [2.32, 8.89, 12.845], [1.497, 6.556, 14.988], [-1.347, 11.448, 15.012], [-0.972, 5.219, 15.098], [-1.993, 1.481, 15.096], [-2.332, 7.571, 15.105], [-3.696, 10.025, 15.113], [-3.368, 3.834, 15.115], [-7.158, 4.957, 15.151], [3.855, 7.972, 15.136], [-6.09, 8.576, 15.161], [0.069, 8.999, 15.164], [0.422, 2.826, 15.254], [-4.735, 6.238, 15.277], [-0.396, 7.079, 16.555], [-3.92, 1.972, 16.565], [-5.592, 10.544, 16.595], [-3.191, 11.914, 16.606], [0.921, 4.743, 16.632], [-0.116, 0.914, 16.63], [-4.2, 8.153, 16.64], [-5.246, 4.322, 16.645], [-1.809, 9.558, 16.641], [-1.482, 3.328, 16.651], [1.957, 8.439, 16.647], [-2.828, 5.727, 16.662], [-6.628, 6.76, 16.694], [-2.02, 1.425, 18.13], [-2.293, 7.636, 18.128], [0.074, 8.995, 18.138], [-6.112, 8.676, 18.151], [-7.147, 4.85, 18.156], [3.853, 7.959, 18.155], [1.46, 6.588, 18.162], [-3.703, 10.038, 18.156], [-3.36, 3.831, 18.165], [-0.95, 5.221, 18.165], [-1.309, 11.405, 18.168], [0.411, 2.824, 18.169], [-4.725, 6.238, 18.171], [-2.838, 5.739, 19.658], [-4.206, 8.136, 19.643], [-6.623, 6.761, 19.647], [0.939, 4.702, 19.675], [-0.432, 7.11, 19.661], [-1.808, 9.51, 19.669], [-3.197, 11.914, 19.675], [-5.589, 10.545, 19.67], [1.961, 8.483, 19.671], [-3.881, 1.943, 19.664], [-5.249, 4.354, 19.673], [-0.11, 0.921, 19.648], [-1.471, 3.313, 19.665], [-3.353, 3.844, 21.166], [-4.727, 6.252, 21.158], [-7.149, 4.88, 21.159], [0.424, 2.8, 21.164], [-0.956, 5.213, 21.161], [-2.328, 7.624, 21.161], [-3.704, 10.02, 21.164], [-6.098, 8.644, 21.156], [1.452, 6.596, 21.166], [0.075, 8.996, 21.172], [-1.297, 11.399, 21.167], [3.852, 7.97, 21.168], [-1.986, 1.434, 21.169], [-2.832, 5.741, 22.672], [-4.215, 8.134, 22.664], [-6.612, 6.758, 22.667], [0.948, 4.697, 22.644], [-0.447, 7.102, 22.662], [-1.82, 9.51, 22.673], [-3.191, 11.914, 22.653], [-5.595, 10.533, 22.665], [1.969, 8.479, 22.673], [-3.876, 1.948, 22.671], [-5.249, 4.364, 22.65], [-0.095, 0.916, 22.677], [-1.464, 3.323, 22.671]]}, "structure_relaxed_in_r2scan": {"lattice_angstrom": [[4.468, 8.936, 0.0], [-8.936, 4.468, 0.0], [2.666, -5.122, 42.311]], "species": ["Zn", "Zn", "Zn", "Zn", "Zn", "Zn", "Zn", "Zn", "Zn", "Zn", "Zn", "Zn", "Zn", "Ni", "Ni", "Ni", "Ni", "Ni", "Ni", "Ni", "Ni", "Ni", "Ni", "Ni", "Ni", "Ni", "Zn", "Zn", "Zn", "Zn", "Zn", "Zn", "Zn", "Zn", "Zn", "Zn", "Zn", "Zn", "Zn", "Te", "Te", "Te", "Te", "Te", "Cd", "Cd", "Cd", "Cd", "Cd", "Te", "Te", "Te", "Te", "Te", "Zn", "Zn", "Zn", "Zn", "Zn", "Te", "Te", "Te", "Te", "Te", "Cd", "Cd", "Cd", "Cd", "Cd", "Te", "Te", "Te", "Te", "Te", "Zn", "Zn", "Zn", "Zn", "Zn", "Te", "Te", "Te", "Te", "Te", "Cd", "Cd", "Cd", "Cd", "Cd", "Te", "Te", "Te", "Te", "Te", "Zn", "Zn", "Zn", "Zn", "Zn", "Te", "Te", "Te", "Te", "Te", "Cd", "Cd", "Cd", "Cd", "Cd", "Te", "Te", "Te", "Te", "Te", "Zn", "Zn", "Zn", "Zn", "Zn", "Te", "Te", "Te", "Te", "Te", "Zn", "Zn", "Zn", "Zn", "Zn", "Zn", "Zn", "Zn", "Zn", "Zn", "Zn", "Zn", "Zn", "Ni", "Ni", "Ni", "Ni", "Ni", "Ni", "Ni", "Ni", "Ni", "Ni", "Ni", "Ni", "Ni", "Zn", "Zn", "Zn", "Zn", "Zn", "Zn", "Zn", "Zn", "Zn", "Zn", "Zn", "Zn", "Zn", "Ni", "Ni", "Ni", "Ni", "Ni", "Ni", "Ni", "Ni", "Ni", "Ni", "Ni", "Ni", "Ni", "Zn", "Zn", "Zn", "Zn", "Zn", "Zn", "Zn", "Zn", "Zn", "Zn", "Zn", "Zn", "Zn", "Ni", "Ni", "Ni", "Ni", "Ni", "Ni", "Ni", "Ni", "Ni", "Ni", "Ni", "Ni", "Ni"], "cartesian_positions_angstrom": [[0.502, 3.122, -18.147], [-4.654, 6.558, -18.15], [-3.603, 10.342, -18.134], [-1.226, 11.709, -18.136], [-0.868, 5.532, -18.137], [-6.037, 8.976, -18.128], [0.152, 9.308, -18.136], [1.544, 6.896, -18.133], [-2.232, 7.944, -18.124], [-1.914, 1.754, -18.124], [-7.073, 5.168, -18.119], [-3.268, 4.124, -18.117], [3.939, 8.279, -18.112], [-5.171, 4.658, -16.644], [2.026, 8.798, -16.657], [-4.134, 8.466, -16.638], [-2.753, 6.018, -16.627], [-6.558, 7.073, -16.621], [1.003, 5.006, -16.618], [-1.356, 3.642, -16.605], [-1.698, 9.841, -16.598], [-3.119, 12.21, -16.567], [-5.484, 10.849, -16.557], [-0.021, 1.245, -16.567], [-0.348, 7.426, -16.56], [-3.827, 2.236, -16.53], [-4.657, 6.551, -15.233], [1.538, 6.89, -15.16], [-2.273, 7.878, -15.149], [-1.905, 1.764, -15.141], [-5.96, 8.954, -15.092], [-7.099, 5.209, -15.09], [3.923, 8.281, -15.072], [-3.323, 4.149, -15.078], [-0.859, 5.524, -15.069], [-1.225, 11.75, -15.081], [-3.589, 10.311, -15.076], [0.528, 3.148, -15.084], [0.152, 9.285, -14.975], [2.24, 8.894, -12.878], [-2.158, 9.099, -12.784], [-2.103, 4.591, -12.759], [-6.27, 4.451, -12.708], [1.953, 4.33, -12.707], [-2.167, 2.266, -11.107], [2.145, 6.631, -11.07], [-2.32, 6.843, -11.066], [-6.623, 6.644, -10.964], [-2.296, 11.276, -10.936], [-4.424, 2.228, -9.343], [-0.057, 6.72, -9.317], [-4.551, 11.17, -9.31], [0.013, 2.213, -9.308], [-4.438, 6.71, -9.228], [-4.457, 4.431, -7.835], [-4.469, 8.953, -7.816], [-0.01, 0.0, -7.832], [-0.004, 4.472, -7.858], [0.006, 8.944, -7.849], [-6.702, 4.468, -6.376], [2.234, 4.468, -6.376], [2.234, 8.936, -6.376], [-2.234, 4.468, -6.376], [-2.234, 8.936, -6.376], [-2.234, 11.169, -4.653], [-6.702, 6.702, -4.653], [2.234, 6.702, -4.653], [-2.234, 2.234, -4.653], [-2.234, 6.702, -4.653], [0.0, 11.169, -2.929], [-4.468, 6.702, -2.929], [-4.468, 11.169, -2.929], [0.0, 2.234, -2.929], [0.0, 6.702, -2.929], [-4.468, 4.468, -1.464], [-4.468, 8.936, -1.464], [0.0, 0.0, -1.464], [0.0, 4.468, -1.464], [0.0, 8.936, -1.464], [-6.702, 4.468, 0.0], [2.234, 4.468, 0.0], [2.234, 8.936, 0.0], [-2.234, 4.468, 0.0], [-2.234, 8.936, 0.0], [-2.234, 11.169, 1.724], [-6.702, 6.702, 1.724], [2.234, 6.702, 1.724], [-2.234, 2.234, 1.724], [-2.234, 6.702, 1.724], [0.0, 11.169, 3.447], [-4.468, 6.702, 3.447], [-4.468, 11.169, 3.447], [0.0, 2.234, 3.447], [0.0, 6.702, 3.447], [-4.468, 4.468, 4.912], [-4.468, 8.936, 4.912], [0.0, 0.0, 4.912], [0.0, 4.468, 4.912], [0.0, 8.936, 4.912], [-6.702, 4.468, 6.376], [2.234, 4.468, 6.376], [2.234, 8.936, 6.376], [-2.234, 4.468, 6.376], [-2.234, 8.936, 6.376], [-2.173, 11.168, 8.105], [-6.705, 6.701, 8.08], [2.183, 6.705, 8.104], [-2.226, 2.227, 8.103], [-2.216, 6.709, 8.103], [-4.464, 11.168, 9.746], [-4.478, 6.754, 9.792], [0.019, 2.176, 9.818], [-4.426, 2.246, 9.869], [-0.023, 6.704, 9.88], [-0.01, 4.377, 11.268], [-4.438, 4.569, 11.26], [-4.526, 8.981, 11.256], [-4.402, 13.336, 11.276], [-0.01, 8.952, 11.36], [2.186, 4.725, 12.702], [-6.623, 4.21, 12.704], [-2.222, 4.507, 12.742], [-2.336, 8.98, 12.809], [2.323, 8.911, 12.836], [1.483, 6.559, 15.026], [-1.33, 11.438, 15.05], [-0.966, 5.219, 15.107], [-1.983, 1.466, 15.088], [-2.33, 7.581, 15.093], [-3.688, 10.038, 15.129], [-3.365, 3.835, 15.112], [-7.151, 4.959, 15.137], [3.841, 7.952, 15.142], [-6.095, 8.58, 15.148], [0.078, 9.001, 15.174], [0.418, 2.819, 15.244], [-4.736, 6.241, 15.26], [-0.407, 7.091, 16.553], [-3.901, 1.968, 16.564], [-5.597, 10.539, 16.601], [-3.188, 11.926, 16.606], [0.92, 4.723, 16.638], [-0.114, 0.902, 16.62], [-4.199, 8.153, 16.632], [-5.243, 4.334, 16.642], [-1.806, 9.548, 16.647], [-1.484, 3.328, 16.649], [1.958, 8.442, 16.659], [-2.835, 5.728, 16.662], [-6.629, 6.767, 16.695], [-2.009, 1.424, 18.138], [-2.302, 7.635, 18.136], [0.076, 8.997, 18.15], [-6.11, 8.672, 18.155], [-7.144, 4.857, 18.158], [3.854, 7.96, 18.163], [1.453, 6.585, 18.167], [-3.699, 10.039, 18.158], [-3.363, 3.832, 18.168], [-0.952, 5.222, 18.165], [-1.304, 11.407, 18.168], [0.406, 2.814, 18.177], [-4.728, 6.242, 18.18], [-2.841, 5.739, 19.656], [-4.207, 8.14, 19.642], [-6.629, 6.766, 19.648], [0.936, 4.698, 19.67], [-0.436, 7.113, 19.655], [-1.81, 9.511, 19.67], [-3.194, 11.918, 19.669], [-5.589, 10.547, 19.664], [1.962, 8.482, 19.674], [-3.88, 1.945, 19.659], [-5.253, 4.353, 19.671], [-0.106, 0.917, 19.65], [-1.476, 3.319, 19.661], [-3.359, 3.843, 21.172], [-4.732, 6.252, 21.165], [-7.148, 4.88, 21.166], [0.417, 2.801, 21.174], [-0.956, 5.215, 21.162], [-2.33, 7.624, 21.166], [-3.705, 10.025, 21.171], [-6.101, 8.648, 21.16], [1.448, 6.594, 21.169], [0.074, 8.996, 21.181], [-1.298, 11.397, 21.174], [3.853, 7.968, 21.177], [-1.986, 1.435, 21.172], [-2.835, 5.737, 22.685], [-4.215, 8.138, 22.67], [-6.619, 6.764, 22.682], [0.94, 4.699, 22.658], [-0.45, 7.105, 22.677], [-1.824, 9.507, 22.692], [-3.188, 11.918, 22.67], [-5.602, 10.539, 22.682], [1.967, 8.478, 22.687], [-3.876, 1.947, 22.685], [-5.254, 4.362, 22.666], [-0.099, 0.915, 22.692], [-1.47, 3.332, 22.685]]}}, {"contact_face": "(001)", "contact_strains_percent": [5.1, 5.1], "area_angstrom2": 39.9, "formula": "Cd8Ni20Te16Zn31", "electron_barrier_eV": 0.64, "hole_barrier_eV": 0.84, "interface_energy_J_per_m2": 0.87, "k_mesh": [4, 4, 1], "largest_force_eV_per_angstrom": 0.014, "relaxation_settled": true, "thickest_mixed_layer_angstrom": 0.0, "contact_atoms": 43, "contact_atoms_over_3.6_angstrom_from_the_semiconductors": 29, "structure_from_the_learned_potential": {"lattice_angstrom": [[4.468, 4.468, 0.0], [-4.468, 4.468, 0.0], [-3.091, -0.633, 38.934]], "species": ["Zn", "Zn", "Zn", "Zn", "Zn", "Ni", "Ni", "Ni", "Ni", "Ni", "Zn", "Zn", "Zn", "Zn", "Zn", "Te", "Te", "Cd", "Cd", "Te", "Te", "Zn", "Zn", "Te", "Te", "Cd", "Cd", "Te", "Te", "Zn", "Zn", "Te", "Te", "Cd", "Cd", "Te", "Te", "Zn", "Zn", "Te", "Te", "Cd", "Cd", "Te", "Te", "Zn", "Zn", "Zn", "Zn", "Zn", "Ni", "Ni", "Ni", "Ni", "Ni", "Zn", "Zn", "Zn", "Zn", "Zn", "Ni", "Ni", "Ni", "Ni", "Ni", "Zn", "Zn", "Zn", "Zn", "Zn", "Ni", "Ni", "Ni", "Ni", "Ni"], "cartesian_positions_angstrom": [[-0.094, 6.79, -18.046], [-3.658, 5.009, -18.033], [2.605, 5.908, -18.025], [1.7, 3.213, -18.023], [-0.98, 4.098, -18.015], [3.51, 4.122, -16.597], [0.806, 5.0, -16.595], [-2.767, 3.225, -16.566], [-1.904, 5.891, -16.562], [-0.067, 2.301, -16.493], [-0.098, 6.782, -15.233], [2.58, 5.913, -15.112], [1.692, 3.222, -15.08], [-0.916, 4.106, -15.07], [-3.692, 4.982, -15.002], [2.487, 4.441, -12.773], [-2.204, 4.494, -12.757], [2.145, 6.691, -11.065], [-2.211, 6.695, -10.986], [-0.035, 2.24, -9.339], [0.001, 6.702, -9.254], [0.002, 0.029, -7.833], [0.001, 4.446, -7.83], [2.234, 4.468, -6.376], [-2.234, 4.468, -6.376], [2.234, 2.234, -4.653], [2.234, 6.702, -4.653], [0.0, 6.702, -2.929], [0.0, 2.234, -2.929], [0.0, 0.0, -1.464], [0.0, 4.468, -1.464], [2.234, 4.468, 0.0], [-2.234, 4.468, 0.0], [2.234, 2.234, 1.724], [2.234, 6.702, 1.724], [0.0, 6.702, 3.447], [0.0, 2.234, 3.447], [0.0, 0.0, 4.912], [0.0, 4.468, 4.912], [2.234, 4.468, 6.376], [-2.234, 4.468, 6.376], [2.254, 2.242, 8.092], [2.253, 6.671, 8.12], [-0.002, 6.722, 9.835], [0.024, 2.454, 9.849], [-0.479, 5.235, 12.088], [0.395, 8.009, 12.153], [1.276, 1.688, 12.166], [-1.409, 2.577, 12.199], [2.19, 4.368, 12.312], [-2.27, 4.394, 13.58], [-1.387, 7.026, 13.648], [1.278, 6.161, 13.652], [0.385, 3.502, 13.681], [-0.495, 0.794, 13.684], [0.408, 7.946, 15.102], [-1.402, 2.597, 15.109], [1.294, 1.693, 15.111], [-0.505, 5.269, 15.118], [2.184, 4.365, 15.132], [-0.498, 0.799, 16.568], [-1.387, 7.055, 16.578], [-2.286, 4.374, 16.569], [1.288, 6.158, 16.574], [0.394, 3.476, 16.577], [1.29, 1.689, 18.008], [0.4, 7.947, 18.011], [-0.498, 5.266, 18.012], [-1.393, 2.584, 18.01], [2.183, 4.373, 18.012], [-0.496, 0.792, 19.445], [-1.391, 7.053, 19.446], [-2.282, 4.371, 19.454], [1.292, 6.159, 19.453], [0.394, 3.477, 19.443]]}, "structure_relaxed_in_r2scan": {"lattice_angstrom": [[4.468, 4.468, 0.0], [-4.468, 4.468, 0.0], [-3.111, -0.616, 38.912]], "species": ["Zn", "Zn", "Zn", "Zn", "Zn", "Ni", "Ni", "Ni", "Ni", "Ni", "Zn", "Zn", "Zn", "Zn", "Zn", "Te", "Te", "Cd", "Cd", "Te", "Te", "Zn", "Zn", "Te", "Te", "Cd", "Cd", "Te", "Te", "Zn", "Zn", "Te", "Te", "Cd", "Cd", "Te", "Te", "Zn", "Zn", "Te", "Te", "Cd", "Cd", "Te", "Te", "Zn", "Zn", "Zn", "Zn", "Zn", "Ni", "Ni", "Ni", "Ni", "Ni", "Zn", "Zn", "Zn", "Zn", "Zn", "Ni", "Ni", "Ni", "Ni", "Ni", "Zn", "Zn", "Zn", "Zn", "Zn", "Ni", "Ni", "Ni", "Ni", "Ni"], "cartesian_positions_angstrom": [[-0.074, 6.784, -18.043], [-3.644, 5.003, -18.013], [2.617, 5.897, -18.011], [1.712, 3.201, -18.012], [-0.969, 4.092, -18.003], [3.516, 4.11, -16.599], [0.811, 4.991, -16.594], [-2.746, 3.212, -16.56], [-1.875, 5.888, -16.56], [-0.063, 2.308, -16.48], [-0.078, 6.785, -15.22], [2.596, 5.894, -15.106], [1.716, 3.208, -15.081], [-0.912, 4.11, -15.05], [-3.682, 4.976, -15.016], [2.445, 4.456, -12.762], [-2.231, 4.499, -12.758], [2.125, 6.703, -11.064], [-2.226, 6.696, -10.988], [-0.049, 2.245, -9.341], [-0.016, 6.705, -9.251], [-0.0, 0.036, -7.84], [-0.0, 4.444, -7.835], [2.234, 4.468, -6.376], [-2.234, 4.468, -6.376], [2.234, 2.234, -4.653], [2.234, 6.702, -4.653], [0.0, 6.702, -2.929], [0.0, 2.234, -2.929], [0.0, 0.0, -1.464], [0.0, 4.468, -1.464], [2.234, 4.468, 0.0], [-2.234, 4.468, 0.0], [2.234, 2.234, 1.724], [2.234, 6.702, 1.724], [0.0, 6.702, 3.447], [0.0, 2.234, 3.447], [0.0, 0.0, 4.912], [0.0, 4.468, 4.912], [2.234, 4.468, 6.376], [-2.234, 4.468, 6.376], [2.264, 2.242, 8.097], [2.255, 6.668, 8.124], [0.008, 6.699, 9.85], [0.032, 2.435, 9.849], [-0.482, 5.24, 12.102], [0.388, 8.015, 12.14], [1.281, 1.706, 12.179], [-1.394, 2.576, 12.202], [2.181, 4.372, 12.31], [-2.276, 4.389, 13.574], [-1.388, 7.042, 13.65], [1.282, 6.171, 13.654], [0.385, 3.509, 13.692], [-0.497, 0.794, 13.684], [0.407, 7.952, 15.097], [-1.4, 2.597, 15.105], [1.292, 1.697, 15.105], [-0.51, 5.276, 15.108], [2.181, 4.374, 15.136], [-0.499, 0.796, 16.558], [-1.385, 7.061, 16.559], [-2.286, 4.377, 16.544], [1.286, 6.17, 16.563], [0.385, 3.49, 16.56], [1.287, 1.703, 17.995], [0.395, 7.955, 18.003], [-0.502, 5.271, 18.004], [-1.391, 2.588, 18.004], [2.178, 4.375, 18.011], [-0.5, 0.802, 19.447], [-1.385, 7.058, 19.448], [-2.291, 4.375, 19.446], [1.283, 6.17, 19.462], [0.388, 3.488, 19.447]]}}, {"contact_face": "(100)", "contact_strains_percent": [2.9, -3.3], "area_angstrom2": 59.9, "formula": "Cd12Ni35Te24Zn53", "electron_barrier_eV": 0.7, "hole_barrier_eV": 0.78, "interface_energy_J_per_m2": 1.05, "k_mesh": [4, 4, 1], "largest_force_eV_per_angstrom": 0.023, "relaxation_settled": true, "thickest_mixed_layer_angstrom": 0.0, "contact_atoms": 76, "contact_atoms_over_3.6_angstrom_from_the_semiconductors": 55, "structure_from_the_learned_potential": {"lattice_angstrom": [[4.468, 4.468, 0.0], [-8.936, 4.468, 0.0], [-2.746, -1.91, 41.18]], "species": ["Zn", "Zn", "Zn", "Zn", "Zn", "Zn", "Zn", "Ni", "Ni", "Ni", "Ni", "Ni", "Ni", "Ni", "Zn", "Zn", "Zn", "Zn", "Zn", "Zn", "Zn", "Zn", "Te", "Te", "Te", "Cd", "Cd", "Cd", "Te", "Te", "Te", "Zn", "Zn", "Zn", "Te", "Te", "Te", "Cd", "Cd", "Cd", "Te", "Te", "Te", "Zn", "Zn", "Zn", "Te", "Te", "Te", "Cd", "Cd", "Cd", "Te", "Te", "Te", "Zn", "Zn", "Zn", "Te", "Te", "Te", "Cd", "Cd", "Cd", "Te", "Te", "Te", "Zn", "Zn", "Zn", "Zn", "Zn", "Zn", "Zn", "Zn", "Ni", "Ni", "Ni", "Ni", "Ni", "Ni", "Ni", "Zn", "Zn", "Zn", "Zn", "Zn", "Zn", "Zn", "Ni", "Ni", "Ni", "Ni", "Ni", "Ni", "Ni", "Zn", "Zn", "Zn", "Zn", "Zn", "Zn", "Zn", "Ni", "Ni", "Ni", "Ni", "Ni", "Ni", "Ni", "Zn", "Zn", "Zn", "Zn", "Zn", "Zn", "Zn", "Ni", "Ni", "Ni", "Ni", "Ni", "Ni", "Ni"], "cartesian_positions_angstrom": [[0.011, 2.293, -18.121], [3.831, 4.171, -18.06], [0.66, 4.881, -18.055], [-5.738, 6.091, -18.028], [-3.174, 2.958, -18.023], [-2.547, 5.49, -17.983], [-6.364, 3.561, -17.981], [1.882, 3.257, -16.757], [-1.856, 1.318, -16.754], [-1.17, 3.903, -16.739], [-7.746, 5.15, -16.738], [-3.888, 7.054, -16.618], [-0.564, 6.461, -16.603], [-4.457, 4.521, -16.503], [0.01, 2.291, -15.436], [-5.911, 6.166, -15.401], [-2.987, 2.874, -15.395], [-2.392, 5.488, -15.321], [-6.541, 3.56, -15.322], [0.68, 4.837, -15.253], [3.814, 4.206, -15.25], [-4.473, 4.483, -13.98], [2.236, 4.482, -12.96], [-2.17, 4.492, -12.68], [-6.775, 4.454, -12.673], [2.232, 2.367, -11.084], [-2.223, 2.117, -11.073], [-2.231, 6.706, -10.914], [0.005, 2.238, -9.333], [-4.423, 2.222, -9.287], [-4.512, 6.718, -9.289], [-4.467, 4.47, -7.83], [0.003, 0.015, -7.832], [-0.001, 4.455, -7.831], [-6.702, 4.468, -6.376], [2.234, 4.468, -6.376], [-2.234, 4.468, -6.376], [-2.234, 6.702, -4.653], [-6.702, 6.702, -4.653], [-2.234, 2.234, -4.653], [-4.468, 2.234, -2.929], [-4.468, 6.702, -2.929], [0.0, 2.234, -2.929], [-4.468, 4.468, -1.464], [0.0, 0.0, -1.464], [0.0, 4.468, -1.464], [-6.702, 4.468, 0.0], [2.234, 4.468, 0.0], [-2.234, 4.468, 0.0], [-2.234, 6.702, 1.724], [-6.702, 6.702, 1.724], [-2.234, 2.234, 1.724], [-4.468, 2.234, 3.447], [-4.468, 6.702, 3.447], [0.0, 2.234, 3.447], [-4.468, 4.468, 4.912], [0.0, 0.0, 4.912], [0.0, 4.468, 4.912], [-6.702, 4.468, 6.376], [2.234, 4.468, 6.376], [-2.234, 4.468, 6.376], [-2.246, 6.696, 8.111], [-6.61, 6.708, 8.101], [-2.284, 2.233, 8.1], [0.048, 2.002, 9.742], [-4.431, 6.945, 9.863], [-0.058, 6.628, 9.911], [-0.126, 4.218, 11.086], [-4.051, 8.686, 12.237], [-4.66, 6.058, 12.333], [-5.316, 3.525, 12.345], [1.239, 2.288, 12.353], [-1.719, 5.528, 12.467], [-2.145, 2.96, 12.462], [1.91, 4.882, 12.508], [-0.142, 3.941, 13.618], [-6.572, 5.132, 13.697], [-2.81, 7.128, 13.766], [-0.752, 1.347, 13.762], [3.09, 3.248, 13.767], [-3.489, 4.497, 13.795], [0.453, 6.439, 13.787], [1.126, 2.324, 15.06], [-1.489, 5.48, 15.08], [-2.07, 2.94, 15.089], [-5.338, 3.551, 15.109], [1.765, 4.857, 15.115], [-8.473, 4.235, 15.118], [-4.675, 6.118, 15.117], [-2.759, 7.076, 16.457], [-6.577, 5.175, 16.447], [-0.8, 1.357, 16.457], [0.448, 6.443, 16.445], [3.021, 3.264, 16.462], [-0.171, 3.902, 16.409], [-3.39, 4.515, 16.444], [-1.466, 5.483, 17.772], [-5.301, 3.571, 17.782], [-4.005, 8.685, 17.795], [1.736, 4.859, 17.782], [-4.651, 6.121, 17.79], [1.102, 2.311, 17.777], [-2.096, 2.939, 17.776], [-2.737, 7.08, 19.13], [-6.561, 5.174, 19.124], [-0.815, 1.345, 19.121], [0.445, 6.45, 19.116], [3.018, 3.256, 19.123], [-0.187, 3.894, 19.111], [-3.381, 4.527, 19.124], [-1.467, 5.487, 20.462], [-5.294, 3.577, 20.469], [-3.999, 8.68, 20.468], [1.732, 4.853, 20.441], [-4.643, 6.125, 20.472], [1.104, 2.298, 20.457], [-2.105, 2.939, 20.457], [-2.734, 7.081, 21.826], [-6.553, 5.159, 21.817], [-0.818, 1.339, 21.775], [0.444, 6.458, 21.782], [3.02, 3.242, 21.784], [-0.186, 3.893, 21.775], [-3.385, 4.54, 21.819]]}, "structure_relaxed_in_r2scan": {"lattice_angstrom": [[4.468, 4.468, 0.0], [-8.936, 4.468, 0.0], [-2.749, -1.902, 41.247]], "species": ["Zn", "Zn", "Zn", "Zn", "Zn", "Zn", "Zn", "Ni", "Ni", "Ni", "Ni", "Ni", "Ni", "Ni", "Zn", "Zn", "Zn", "Zn", "Zn", "Zn", "Zn", "Zn", "Te", "Te", "Te", "Cd", "Cd", "Cd", "Te", "Te", "Te", "Zn", "Zn", "Zn", "Te", "Te", "Te", "Cd", "Cd", "Cd", "Te", "Te", "Te", "Zn", "Zn", "Zn", "Te", "Te", "Te", "Cd", "Cd", "Cd", "Te", "Te", "Te", "Zn", "Zn", "Zn", "Te", "Te", "Te", "Cd", "Cd", "Cd", "Te", "Te", "Te", "Zn", "Zn", "Zn", "Zn", "Zn", "Zn", "Zn", "Zn", "Ni", "Ni", "Ni", "Ni", "Ni", "Ni", "Ni", "Zn", "Zn", "Zn", "Zn", "Zn", "Zn", "Zn", "Ni", "Ni", "Ni", "Ni", "Ni", "Ni", "Ni", "Zn", "Zn", "Zn", "Zn", "Zn", "Zn", "Zn", "Ni", "Ni", "Ni", "Ni", "Ni", "Ni", "Ni", "Zn", "Zn", "Zn", "Zn", "Zn", "Zn", "Zn", "Ni", "Ni", "Ni", "Ni", "Ni", "Ni", "Ni"], "cartesian_positions_angstrom": [[0.009, 2.288, -18.144], [3.83, 4.16, -18.073], [0.659, 4.882, -18.07], [-5.74, 6.082, -18.042], [-3.171, 2.958, -18.04], [-2.546, 5.487, -17.98], [-6.365, 3.554, -17.981], [1.872, 3.257, -16.769], [-1.849, 1.312, -16.767], [-1.156, 3.898, -16.739], [-7.758, 5.146, -16.74], [-3.89, 7.052, -16.61], [-0.556, 6.458, -16.598], [-4.457, 4.518, -16.504], [0.008, 2.288, -15.428], [-5.91, 6.164, -15.42], [-2.992, 2.874, -15.414], [-2.379, 5.472, -15.318], [-6.545, 3.566, -15.317], [0.686, 4.831, -15.251], [3.804, 4.204, -15.25], [-4.47, 4.502, -13.981], [2.237, 4.485, -12.954], [-2.183, 4.508, -12.666], [-6.754, 4.446, -12.657], [2.228, 2.366, -11.086], [-2.224, 2.125, -11.079], [-2.233, 6.709, -10.894], [0.004, 2.239, -9.33], [-4.415, 2.222, -9.279], [-4.52, 6.721, -9.28], [-4.468, 4.471, -7.834], [0.002, 0.019, -7.835], [-0.002, 4.454, -7.834], [-6.702, 4.468, -6.376], [2.234, 4.468, -6.376], [-2.234, 4.468, -6.376], [-2.234, 6.702, -4.653], [-6.702, 6.702, -4.653], [-2.234, 2.234, -4.653], [-4.468, 2.234, -2.929], [-4.468, 6.702, -2.929], [0.0, 2.234, -2.929], [-4.468, 4.468, -1.464], [0.0, 0.0, -1.464], [0.0, 4.468, -1.464], [-6.702, 4.468, 0.0], [2.234, 4.468, 0.0], [-2.234, 4.468, 0.0], [-2.234, 6.702, 1.724], [-6.702, 6.702, 1.724], [-2.234, 2.234, 1.724], [-4.468, 2.234, 3.447], [-4.468, 6.702, 3.447], [0.0, 2.234, 3.447], [-4.468, 4.468, 4.912], [0.0, 0.0, 4.912], [0.0, 4.468, 4.912], [-6.702, 4.468, 6.376], [2.234, 4.468, 6.376], [-2.234, 4.468, 6.376], [-2.255, 6.694, 8.105], [-6.613, 6.712, 8.092], [-2.295, 2.234, 8.092], [0.054, 2.015, 9.731], [-4.439, 6.972, 9.84], [-0.07, 6.644, 9.896], [-0.103, 4.237, 11.058], [-4.025, 8.677, 12.249], [-4.664, 6.047, 12.287], [-5.333, 3.496, 12.338], [1.225, 2.293, 12.335], [-1.71, 5.506, 12.48], [-2.141, 2.958, 12.474], [1.925, 4.887, 12.491], [-0.13, 3.943, 13.614], [-6.562, 5.145, 13.664], [-2.835, 7.103, 13.753], [-0.727, 1.353, 13.744], [3.104, 3.236, 13.738], [-3.516, 4.497, 13.778], [0.448, 6.437, 13.787], [1.136, 2.323, 15.047], [-1.496, 5.479, 15.081], [-2.069, 2.943, 15.076], [-5.365, 3.549, 15.098], [1.777, 4.855, 15.1], [-8.464, 4.229, 15.109], [-4.687, 6.115, 15.112], [-2.769, 7.069, 16.463], [-6.58, 5.18, 16.447], [-0.794, 1.356, 16.445], [0.45, 6.45, 16.436], [3.019, 3.265, 16.464], [-0.163, 3.904, 16.396], [-3.399, 4.509, 16.437], [-1.466, 5.48, 17.782], [-5.311, 3.569, 17.792], [-4.007, 8.689, 17.809], [1.732, 4.866, 17.787], [-4.654, 6.117, 17.802], [1.097, 2.312, 17.79], [-2.092, 2.937, 17.78], [-2.739, 7.08, 19.153], [-6.563, 5.177, 19.144], [-0.82, 1.347, 19.142], [0.443, 6.454, 19.136], [3.015, 3.261, 19.14], [-0.186, 3.896, 19.127], [-3.381, 4.522, 19.14], [-1.472, 5.487, 20.489], [-5.302, 3.58, 20.493], [-4.0, 8.683, 20.496], [1.726, 4.856, 20.471], [-4.643, 6.124, 20.495], [1.1, 2.297, 20.486], [-2.109, 2.942, 20.484], [-2.735, 7.086, 21.874], [-6.548, 5.159, 21.867], [-0.823, 1.34, 21.817], [0.436, 6.471, 21.825], [3.021, 3.237, 21.824], [-0.19, 3.896, 21.816], [-3.395, 4.545, 21.868]]}}], "notes_on_the_results": {"notes": ["the search could add or remove atoms at the chemical potentials given, as if from a reservoir, and the interface energy includes what that gained; had the two crystals been their only source, with pure elements left over or the alloy's proportions shifted, the same cells would give 1.10 J/m², or less if those elements reacted in turn", "along (001) this ordered alloy is a stack of pure planes, and the search tried only three of each face's four endings, so which parent compound's layer meets the contact, and a surplus of up to a plane, may come from that limit or from only a slight preference"]}, "run_times": ["structure search with the learned potential PET-MAD, 6 runs (75 to 202 atoms): 378 to 1,267 s each on 16 vCPUs (AMD EPYC).", "r²SCAN relaxation in our DFT code, 2 runs (202 atoms): 206 to 250 s each on 60 vCPUs (AMD EPYC).", "r²SCAN single point in our DFT code (202 atoms): 1,719 s on 60 vCPUs (AMD EPYC).", "r²SCAN single point in our DFT code (202 atoms): 393 s on 60 vCPUs (AMD EPYC).", "r²SCAN relaxation in our DFT code, 2 runs (75 to 124 atoms): 82 to 151 s each on 16 vCPUs (AMD EPYC, Intel Xeon).", "r²SCAN single point in our DFT code, 2 runs (75 to 124 atoms): 83 to 231 s each on 16 vCPUs (AMD EPYC)."]}